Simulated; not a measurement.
{"formula": "ScPd2Sn", "space_group": "Fm-3m", "property": "vacancy", "of": {"defect": "Pd vacancy", "charge": 0}, "method": {"name": "r²SCAN supercell, relaxed in a fixed cell", "program": "dft", "known_error": "In 25 pure metals the vacancy's energy was 0.3 eV from the measured one on average and up to 1.1 eV off; no alloy or metallic compound was checked, and of magnetic compounds only two oxides, whose O vacancies were 0.3 and 0.9 eV too high."}, "notes": ["It is in a supercell of 64 atoms that repeats every 11.3 Å.", "In the compound the chemical potential of Pd is at most its element's, and wherever it is lower, the vacancy costs less by as much.", "The values leave out spin–orbit coupling."], "structure": {"cell": {"a": 6.539}, "sites": [["Sc", "4a", 0, 0, 0], ["Pd", "8c", 0.25, 0.25, 0.25], ["Sn", "4b", 0.5, 0.5, 0.5]], "relaxed_in": "r²SCAN", "starting_structure": "a measured one from the Crystallography Open Database"}, "values": {"formation_energy_with_its_atom_put_in_its_element_eV": 1.01, "the_same_with_no_atom_moved_eV": 1.12, "element_as": "fcc Pd (space group Fm-3m, ferromagnetic in r²SCAN, unlike the real metal; the moments lower that metal by about 10 meV per Pd atom)", "change_of_net_moment_muB": 0.0}, "ground_state": {"method": "r²SCAN", "program": "dft", "energy_above_hull_meV_per_atom": 0, "magnetic_order": "none"}, "notes_on_the_results": {"notes": ["Relaxing moves the nearest atoms: 4 Sc by 0.09 Å inwards; 4 Sn by 0.01 Å inwards; 6 Pd by 0.02 Å inwards.", "A learned potential (PET-OMat) gave DFT its first guess, and found no other low minimum by pushing the atoms around this vacancy."]}, "run_times": {"this_property": ["The learned potential PET-OMat, relaxations of a supercell with a vacancy (63 atoms, 1 defect position): 28 s on 16 vCPUs (Intel Xeon).", "r²SCAN relaxation in a fixed cell, 2 runs (3×3×3 k-mesh, 4 steps): 28 s (63 atoms) and 36 s (64 atoms) on 16 vCPUs (AMD EPYC).", "r²SCAN single point, 3 runs (63 atoms): from 41 s (3×3×3 k-mesh, spin-polarised) to 55 s (5×5×5 k-mesh) on 16 vCPUs (AMD EPYC), summing to 2.4 min.", "r²SCAN single point, 3 runs: from 2 s (4 atoms, 432 k-points) to 3.3 min (63 atoms, 3×3×3 k-mesh) on 4 vCPUs (Intel Xeon), summing to 3.5 min.", "Together these used 76 vCPU-minutes.", "Its runs, timed or not, include those on the perfect crystal, but not any shared ones behind its element's energy."]}}